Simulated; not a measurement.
{"formula": "Au2P3", "space_group": "C2/m", "property": "surface energy and work function", "of": {"face": "(1 1 1)", "terminations": ["Au, with P at 0.69 Å beneath it as cut", "P, with P at 0.37 Å and Au at 0.49 Å beneath it as cut"]}, "method": {"name": "r²SCAN on a slab", "program": "dft", "known_error": "In our r²SCAN tests, work functions were 0.2 eV too low on average and up to 0.7 (37 faces of 16 crystals), and five elements' mean surface energies within 21% of measurement; compounds' are untested."}, "notes": ["The surface stress is rough: in our test on one face of a metal, it went from 0.8 to 1.9 N/m with the mesh and the thickness.", "The cut breaks 3.1 P–P (2.21 Å), 1.6 Au–Au (2.95 Å) and 1.6 Au–P (2.35 Å) bonds per nm², besides 6.3 Au–P (3.09 Å) contacts, for the two new faces together.", "The slab's two sides differ, so its energy and stress are their means, and any pair of numbers is in the order of the terminations.", "The slab is bare and stoichiometric. A learned potential (PET-OMat) chose its cut and starting positions, from which r²SCAN relaxed it, with its middle held. A reconstruction may have been missed, and no other thickness was tried.", "The values leave out spin–orbit coupling."], "caution": "Some of these results are doubtful; see the notes after them.", "structure": {"cell": {"a": 5.892, "b": 14.453, "c": 4.736, "beta": 107.67}, "sites": [["Au", "4e", 0.25, 0.25, 0], ["Au", "4h", 0, 0.1099, 0.5], ["P", "4i", 0.318, 0, 0.0327], ["P", "8j", 0.1714, 0.378, 0.6789]], "relaxed_in": "r²SCAN", "starting_structure": "a measured one from the Crystallography Open Database", "slab": {"atoms": 40, "thickness_A": 12.1, "surface_cell": {"a": 7.8, "b": 8.61, "gamma": 71.3}}}, "values": {"mean_surface_energy_J_per_m2": 0.68, "work_function_eV": [5.05, 5.38], "mean_tensile_surface_stress_averaged_over_directions_N_per_m": 0.5, "outer_atoms_move_out_from_slab_middle_A": [{"Au": -0.93}, {"P": -0.14}]}, "ground_state": {"method": "r²SCAN", "program": "dft", "energy_above_hull_meV_per_atom": 0, "magnetic_order": "none"}, "notes_on_the_results": {"notes": ["Relaxing moves Au atoms by up to 1.1 Å, so the values are of a face that has rearranged, and may no longer end as it was cut.", "Another cut of this face gives 0.65 J/m².", "The remaining notes are on the crystal's structure and ground state.", "The ground state's bands, in r²SCAN, touch or overlap only slightly, and that functional can close a real gap."]}, "run_times": {"this_property": ["The learned potential PET-OMat, first guess at the structure, which DFT may not use (10 atoms): 7 s on 4 vCPUs (Intel Xeon).", "The learned potential PET-OMat, screening and relaxations of candidate slabs, 3 runs (at most 112 atoms): from 52 s (1 face) to 6.7 min (13 faces) on 16 vCPUs (AMD EPYC), summing to 9.0 min.", "r²SCAN relaxation in a fixed cell, 5 runs (cell with vacuum): from 42 s (20 atoms, 56 k-points, 5 steps) to 5.1 min (80 atoms, 15 k-points, 9 steps) on 16 vCPUs (AMD EPYC), summing to 11 min.", "r²SCAN single point, 10 runs: from 32 s (10 atoms, 1,080 k-points) to 2.0 min (80 atoms, 28 k-points, cell with vacuum) on 16 vCPUs (AMD EPYC), summing to 12 min.", "r²SCAN single point with band energies, 2 runs (cell with vacuum): 85 s (20 atoms, 120 k-points, bands at 38 k-points) and 2.3 min (60 atoms, 42 k-points, bands at 17 k-points) on 16 vCPUs (AMD EPYC).", "Together these used 9.4 vCPU-hours.", "These runs were for 5 cuts of its faces together."]}}